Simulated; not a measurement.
{"formula": "CaMg6ZnO8", "space_group": "P4/mmm", "property": "Bader charges", "method": {"name": "r²SCAN, with Bader's analysis of the density", "program": "our DFT code", "known_error": "In our tests on over 100 crystals, our DFT code's and VASP's mean charges of an element differed by 0.01 e in the median, and by about 0.3 e at most, in perchlorates, where our DFT code's match a calculation with all the electrons."}, "notes": ["Sites are numbered by element in the order of the structure's list, and are given only where an element's atoms differ by 0.05 e or more.", "A Bader charge is not an oxidation state: in a salt it's usually smaller, and in an alloy it also counts how the atoms share the space.", "Our own script averages the atoms' charges, and gives any maximum of the density on a bond between two like atoms of a non-metal or metalloid to those atoms.", "The remaining notes are on the crystal's structure and ground state.", "The gap in r²SCAN is typically 20 to 30% too narrow, by our tests."], "caution": "The crystal's structure or ground state is in some doubt; see the notes after the results.", "structure": {"cell": {"a": 4.323, "c": 8.563}, "sites": [["Ca", "1a", 0, 0, 0], ["Mg", "1b", 0, 0, 0.5], ["Mg", "1d", 0.5, 0.5, 0.5], ["Mg", "4i", 0, 0.5, 0.2562], ["Zn", "1c", 0.5, 0.5, 0], ["O", "2e", 0, 0.5, 0.5], ["O", "2f", 0, 0.5, 0], ["O", "2g", 0, 0, 0.2647], ["O", "2h", 0.5, 0.5, 0.2532]], "relaxed_in": "r²SCAN", "starting_structure": "a calculated one from the Alexandria database"}, "values": {"mean_charges_e": {"Ca": 1.49, "Mg": 1.75, "Zn": 1.28, "O": -1.65}, "charges_of_unlike_sites_e": {"O1": -1.74, "O2": -1.5, "O3": -1.7, "O4": -1.67}, "mean_basin_volumes_Å3": {"Ca": 9.6, "Mg": 4.7, "Zn": 9.0, "O": 14.2}}, "ground_state": {"method": "r²SCAN", "program": "our DFT code", "energy_above_hull_meV_per_atom": 84, "magnetic_order": "none"}, "notes_on_the_results": {"notes": ["The remaining notes are on the crystal's structure and ground state.", "Learned potentials relaxed some other structures of this formula and put them higher, and DFT didn't calculate them, so one may still be lower."]}, "run_times": {"this_property": ["Our DFT code, r²SCAN single point with Bader charges (16 atoms, 216 k-points): 12 s on 4 vCPUs (AMD EPYC)."]}}